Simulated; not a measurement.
{"formula": "Ni3Mo2O8(TeO3)", "space_group": "C2/m", "property": "a calculation that gave no result", "of": {"calculation": "magnetocrystalline anisotropy", "settings": {"functional": "r2SCAN", "self-consistent": false}}, "method": {"name": "magnetocrystalline anisotropy, for the crystal as relaxed in r²SCAN+U (U = 2.4 eV on Ni and 2.7 eV on Mo)", "program": "dft"}, "notes": ["The remaining notes are on the crystal's structure and ground state.", "In our tests on oxides of divalent Mn or Ni, the gap in r²SCAN with a U was mostly too narrow, by up to 1.8 eV.", "r²SCAN+U can choose the wrong magnetic order, or give one to a crystal that really has none."], "structure": {"cell": {"a": 9.581, "b": 8.772, "c": 10.097, "beta": 103.41}, "sites": [["Ni", "4i", 0.2391, 0, 0.8901], ["Ni", "8j", 0.2379, 0.1755, 0.6322], ["Mo", "4g", 0, 0.2856, 0], ["Mo", "4i", 0.4667, 0, 0.2628], ["Te", "4i", 0.0841, 0, 0.3154], ["O", "4i", 0.1191, 0, 0.692], ["O", "4i", 0.3682, 0, 0.6052], ["O", "4i", 0.3943, 0, 0.0642], ["O", "8j", 0.1157, 0.1633, 0.9429], ["O", "8j", 0.1195, 0.3461, 0.1698], ["O", "8j", 0.1269, 0.3436, 0.6969], ["O", "8j", 0.1349, 0.1657, 0.4325]], "relaxed_in": "r²SCAN+U (U = 2.4 eV on Ni and 2.7 eV on Mo)", "starting_structure": "a measured one from the Crystallography Open Database"}, "ground_state": {"method": "r²SCAN+U", "program": "dft", "energy_above_hull_meV_per_atom": 0, "magnetic_order": "antiferromagnetic"}, "notes_on_the_results": {"notes": ["The anisotropy is not settled, since the spins' response to spin–orbit coupling comes out unstable. An unstable response may be the method's fault, or the calculated collinear order may be no minimum."]}, "run_times": {"this_calculation": ["r²SCAN single point with force-theorem magnetic anisotropy, stopped by an error, 3 runs (68 atoms, 15 k-points, spin-polarised): 2.6 to 5.1 min each on 16 vCPUs (AMD EPYC), summing to 11 min."]}}